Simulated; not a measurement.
{"title": "Hydrogen abstraction by a radical, on α-cristobalite SiO₂(101) with 4.9 single silanols per nm²: first Sn(NMe₂)₄ binds at O–H and loses NMe₂ as HNMe₂; and in this step the radical OH takes a hydrogen from the grafted group's NMe₂", "sort": "hydrogen abstraction by a radical", "process": "Steps of this sort occur in a plasma's half-cycle of atomic layer deposition. These molecules and this surface are one of many combinations that were calculated for comparison, and need not be a working process.", "equation": "O–Sn(NMe₂)₃* + OH → O–Sn(NMe₂)₂(NMeCH₂)* + H₂O", "notation": "A star marks what is bound to the surface. The atoms before a grafted atom count the surface's hydrogens that its ligands have taken, and it may be bonded to more. NMe₂ is dimethylamido.", "surface": "α-cristobalite SiO₂(101) with 4.9 single silanols per nm², carrying the product of O–H* + Sn(NMe₂)₄ → O–Sn(NMe₂)₃* + HNMe₂. Its Sn atom is bonded to one O of the face's own", "molecules": ["Sn(NMe₂)₄, tetrakis(dimethylamido)tin (TDMASn)", "OH, hydroxyl radical"], "series": [{"series": "on α-cristobalite SiO₂(101) with 4.9 single silanols per nm²: first M(NMe₂)₄ binds at O–H and loses NMe₂ as HNMe₂; and in this step the radical OH takes a hydrogen from the grafted group's NMe₂", "what_changes": "the central atom M", "here": "Sn"}, {"series": "on α-cristobalite SiO₂(101) with 4.9 single silanols per nm²: first Sn(NMe₂)₄ binds at O–H and loses NMe₂ as HNMe₂; and in this step the radical R takes a hydrogen from the grafted group's NMe₂", "what_changes": "the radical R", "here": "OH"}], "method": {"slab": "The slab was cut from the bulk crystal, with two sheets of tetrahedra. Its lowest layers are held at the bulk's places, and their cut bonds are capped with H. Its top was annealed with the learned potential PET-MAD-S 1.6, and r²SCAN+rVV10 then chose among several forms. The cell has r²SCAN+rVV10's own lattice constants. For this record DFT relaxed all but the 40 held atoms of the slab's 139 (SnSi₃₂C₆H₃₃N₃O₆₄), in a periodic cell of 12.86 by 12.86 Å at 99° (1.63 nm²) that is 27.5 Å high.", "dft": "Plane-wave PAW DFT in our DFT code, with a cutoff of 540 eV (around which the plane waves fade out), the Γ point alone, Gaussian smearing of 0.01 eV and a dipole correction. Each gas is one molecule in a box, at the same cutoff. Structures were converged on r²SCAN+rVV10's own forces, to 0.03 eV/Å unless a doubt says otherwise, by our optimiser, in which a learned potential only chooses the next point. Each energy is then a single point with a search for lower electronic states, magnetic ones included. The values in HSE06-D3(BJ), rev-vdW-DF2, RPBE and ωB97M-V are such single points on r²SCAN+rVV10's structures, and not those methods' own minima or saddles. RPBE has no dispersion term, so can put a state that dispersion binds, as it does a large adsorbed molecule, far too high.", "search": "The radical was set down by rule at the 2 most open sites, and the path was sought in DFT from there, with no wider search. Each saddle has a negative curvature in DFT, and was followed down on both sides. Another path, or another reaction altogether, may exist.", "zero_point_terms": "They are harmonic, from the vibrations of 7 atoms at and around the reacting bonds, with all the others held. Each is for r²SCAN+rVV10's own states, and needn't suit a method whose value is between others.", "warnings": "The optimiser's points go through the program's interface for dynamics, which can warn of a trajectory's energy whenever the search jumps to an unrelated structure. A real change of electronic state at a given structure shows against its single point, and is then listed as a doubt."}, "known_errors": ["This sort of step hasn't been checked against measurements. Where 17 of our saddles' energies from the gas were set against experiments, mostly for small molecules on silicon and metals, r²SCAN+rVV10 was off by 0.38 eV on average (70% of their mean size), and too low in 16. On the same structures the error was 0.30 eV (55%) in rev-vdW-DF2, 0.28 eV (51%) in RPBE.", "On our structures, mostly of non-metals, VASP's single points repeated 133 of r²SCAN+rVV10's barriers to 0.008 eV on average (1% of their mean size), and 159 reaction energies to 0.012 eV (1%). A finer k-mesh moved such values by under 0.01 eV on average (under 1%), and by 0.17 eV at most.", "Energies are electronic ones, extrapolated to no smearing, with no zero-point, thermal or entropy terms and no spin–orbit coupling. They hold for this slab and coverage, and the slab's size wasn't varied for this case."], "doubts": ["Some of these results are doubtful; see the notes after them."], "reacting_bonds": {"site_and_mechanism": "from a CH₃ bonded to one N", "bonds_to_form": ["O140–H139"], "bonds_to_break": ["C133–H139"]}, "outcome": "One saddle was found on the path. The path's largest rise is from the path's start to the products apart.", "values": [{"quantity": "barrier", "definition": "The energy of the saddle less that of the path's start.", "eV": {"r²SCAN+rVV10": 0.7, "HSE06-D3(BJ)": 0.69, "rev-vdW-DF2": 0.52, "RPBE": 0.45, "ωB97M-V": 0.8}, "agreement": "The slab's 4 methods with dispersion span 0.28 eV, or 40% of r²SCAN+rVV10's value.", "zero_point_term_to_add_eV": {"r²SCAN+rVV10": -0.12}}, {"quantity": "saddle's energy from the gas", "definition": "The energy of the saddle less that of the reactants apart. It's negative where the saddle lies below the gas's level.", "eV": {"r²SCAN+rVV10": -1.54, "HSE06-D3(BJ)": -1.24, "rev-vdW-DF2": -1.65, "RPBE": -1.01, "ωB97M-V": -1.18}, "agreement": "The slab's 4 methods with dispersion agree on the sign, and span 0.47 eV, or 31% of r²SCAN+rVV10's value. RPBE, without dispersion, has the same sign as r²SCAN+rVV10.", "zero_point_term_to_add_eV": {"r²SCAN+rVV10": -0.01}}, {"quantity": "reverse barrier", "definition": "The energy of the saddle less that of the path's end.", "eV": {"r²SCAN+rVV10": 0.29, "HSE06-D3(BJ)": 0.43, "rev-vdW-DF2": 0.25, "RPBE": 0.34, "ωB97M-V": 0.53}, "agreement": "The slab's 4 methods with dispersion span 0.28 eV, or 97% of r²SCAN+rVV10's value.", "zero_point_term_to_add_eV": {"r²SCAN+rVV10": -0.09}}, {"quantity": "largest rise", "definition": "Each method's own largest rise from one state to a later one, between the reactants and the products, among the states that it calculated. In r²SCAN+rVV10 it's from the path's start to the products apart.", "eV": {"r²SCAN+rVV10": 0.97, "HSE06-D3(BJ)": 0.7, "rev-vdW-DF2": 0.75, "RPBE": 0.45, "ωB97M-V": 0.8}, "agreement": "The slab's 4 methods with dispersion span 0.27 eV, or 28% of r²SCAN+rVV10's value.", "zero_point_term_to_add_eV": {"r²SCAN+rVV10": -0.15}}, {"quantity": "adsorption energy, with the surface already a radical", "definition": "The energy of the path's start less that of the reactants apart. In that state the surface already has unpaired spins, so the gas isn't merely adsorbed. That state is only where the aimed path led, and no other place was searched.", "eV": {"r²SCAN+rVV10": -2.25, "HSE06-D3(BJ)": -1.93, "rev-vdW-DF2": -2.17, "RPBE": -1.46, "ωB97M-V": -1.97}, "agreement": "The slab's 4 methods with dispersion agree on the sign, and span 0.32 eV, or 14% of r²SCAN+rVV10's value. RPBE, without dispersion, has the same sign as r²SCAN+rVV10.", "zero_point_term_to_add_eV": {"r²SCAN+rVV10": 0.11}}, {"quantity": "reaction energy", "definition": "The energy of the products apart less that of the reactants apart. It's negative where the step releases energy. The surface after was relaxed from this path's end, and may not be in its lowest form.", "eV": {"r²SCAN+rVV10": -1.28, "HSE06-D3(BJ)": -1.23, "rev-vdW-DF2": -1.42, "RPBE": -1.34, "ωB97M-V": -1.22}, "agreement": "The slab's 4 methods with dispersion agree on the sign, and span 0.20 eV, or 16% of r²SCAN+rVV10's value. RPBE, without dispersion, has the same sign as r²SCAN+rVV10.", "zero_point_term_to_add_eV": {"r²SCAN+rVV10": -0.04}}, {"quantity": "reaction energy to the lowest product found"}, {"quantity": "reaction energy before anything leaves", "definition": "The energy of the path's end less that of the reactants apart.", "eV": {"r²SCAN+rVV10": -1.83, "HSE06-D3(BJ)": -1.66, "rev-vdW-DF2": -1.9, "RPBE": -1.35, "ωB97M-V": -1.71}, "agreement": "The slab's 4 methods with dispersion agree on the sign, and span 0.24 eV, or 13% of r²SCAN+rVV10's value. RPBE, without dispersion, has the same sign as r²SCAN+rVV10.", "zero_point_term_to_add_eV": {"r²SCAN+rVV10": 0.09}}, {"quantity": "desorption energy of what leaves", "definition": "The energy of the products apart less that of the path's end. It includes the surface's relaxation afterwards, and no barrier to it was searched for.", "eV": {"r²SCAN+rVV10": 0.56, "HSE06-D3(BJ)": 0.43, "rev-vdW-DF2": 0.48, "RPBE": 0.0, "ωB97M-V": 0.49}, "agreement": "The slab's 4 methods with dispersion agree on the sign, and span 0.13 eV, or 23% of r²SCAN+rVV10's value.", "zero_point_term_to_add_eV": {"r²SCAN+rVV10": -0.13}}], "rate_constants": {"about": "log₁₀ of rates in s⁻¹ over one saddle at one site, by harmonic transition-state theory. Each takes its method's energies, and r²SCAN+rVV10's quantum vibrations of the atoms that the zero-point terms cover, with those under 50 cm⁻¹ raised to that. The spread is that of the methods with dispersion. It isn't the whole error, since tunnelling, other paths, anharmonic motion and the other atoms' entropy are left out. None is given where a barrier is too low for the theory, or from a molecule that the method binds by under 3kT. They haven't been checked against measurements, and aren't rates of growth or etching.", "tables": [{"of": "From the path's start over the saddle. The molecule can desorb instead, so this doesn't rank gases by how readily they react. The products lie above this saddle, so the whole step can be far slower.", "rates": [{"celsius": 100, "log10_per_second": {"r²SCAN+rVV10": 4.2, "HSE06-D3(BJ)": 4.4, "rev-vdW-DF2": 6.7, "RPBE": 7.7, "ωB97M-V": 3.0}, "spread_in_decades": 3.7}, {"celsius": 200, "log10_per_second": {"r²SCAN+rVV10": 5.9, "HSE06-D3(BJ)": 6.0, "rev-vdW-DF2": 7.9, "RPBE": 8.6, "ωB97M-V": 4.9}, "spread_in_decades": 3.0}, {"celsius": 300, "log10_per_second": {"r²SCAN+rVV10": 7.0, "HSE06-D3(BJ)": 7.1, "rev-vdW-DF2": 8.6, "RPBE": 9.2, "ωB97M-V": 6.2}, "spread_in_decades": 2.4}, {"celsius": 400, "log10_per_second": {"r²SCAN+rVV10": 7.8, "HSE06-D3(BJ)": 7.9, "rev-vdW-DF2": 9.2, "RPBE": 9.7, "ωB97M-V": 7.1}, "spread_in_decades": 2.1}]}, {"of": "Backwards from the path's end over the saddle. The molecule can desorb instead, so this doesn't rank gases by how readily they react.", "rates": [{"celsius": 100, "log10_per_second": {"r²SCAN+rVV10": 9.6, "HSE06-D3(BJ)": 7.8, "rev-vdW-DF2": 10.2, "RPBE": null, "ωB97M-V": 6.4}, "spread_in_decades": 3.8}, {"celsius": 200, "log10_per_second": {"r²SCAN+rVV10": 10.1, "HSE06-D3(BJ)": 8.7, "rev-vdW-DF2": 10.6, "RPBE": null, "ωB97M-V": 7.6}, "spread_in_decades": 3.0}, {"celsius": 300, "log10_per_second": {"r²SCAN+rVV10": 10.5, "HSE06-D3(BJ)": 9.3, "rev-vdW-DF2": 10.9, "RPBE": null, "ωB97M-V": 8.4}, "spread_in_decades": 2.5}, {"celsius": 400, "log10_per_second": {"r²SCAN+rVV10": 10.7, "HSE06-D3(BJ)": 9.7, "rev-vdW-DF2": 11.1, "RPBE": null, "ωB97M-V": 8.9}, "spread_in_decades": 2.2}]}]}, "states": {"about": "All of these are r²SCAN+rVV10's, unless a key names another method. An atom's number is its place in the cell, and a bonded neighbour is any atom within about 1.3 times the sum of the covalent radii, which at a saddle can be a mere contact. Energies count from the surface before the step, with any arriving gas far away. An imaginary wavenumber is from DFT's curvature along a direction that the optimiser's model gave, so its size is a lower limit. Stiff vibrations are the harmonic ones above 1300 cm⁻¹, of the atoms around the reacting bonds alone. Atoms' moments are Hirshfeld's. A slab's gap and edges are those of the whole thin slab at its k-points, surface states and underside included, so they aren't the material's own. Where a molecule has no bound empty level, its LUMO is a state of its box. The dipole is the whole cell's, and is positive where its positive end is on top.", "in_order": [{"state": "the surface before the step", "is": "a minimum", "lengths_Å": {"C133–H139": 1.1}, "stiff_vibrations_per_cm": [1450, 1468, 1509, 2920, 2990, 3056], "bonded_neighbours_Å": {"C133": "H137 1.09, H138 1.10, H139 1.10, N132 1.45", "H139": "C133 1.10"}, "bader_charges_e": {"C133": 0.41, "H139": -0.03}, "gap_eV": {"r²SCAN+rVV10": 3.51, "HSE06-D3(BJ)": 4.59}, "band_edges_from_the_vacuum_eV": {"r²SCAN+rVV10": {"highest_filled": -5.1, "lowest_empty": -1.59}, "HSE06-D3(BJ)": {"highest_filled": -5.77, "lowest_empty": -1.18}}, "dipole_e_Å": 0.83}, {"state": "the arriving gas", "is": "a molecule of HO", "stiff_vibrations_per_cm": [3717], "bonded_neighbours_Å": {"O140": "H141 0.97"}, "bader_charges_e": {"O140": -0.56}, "moments_muB": {"molecule": 1.0, "O140": 0.96}, "homo_lumo_gap_eV": {"r²SCAN+rVV10": 2.34, "HSE06-D3(BJ)": 4.1}}, {"state": "the path's start", "is": "a minimum", "energy_eV": -2.25, "lengths_Å": {"O140–H139": 2.87, "C133–H139": 1.1}, "stiff_vibrations_per_cm": [1393, 1453, 1484, 2982, 3040, 3109, 3829], "bonded_neighbours_Å": {"C133": "H138 1.09, H139 1.10, H137 1.10, N132 1.43", "H139": "C133 1.10", "O140": "H141 0.96, Sn112 2.03"}, "bader_charges_e": {"C133": 0.36, "H139": 0.06, "O140": -1.21, "sum over the atoms from the gas": -0.67}, "moments_muB": {"cell": 1.0, "N132": 0.69}, "gap_eV": {"r²SCAN+rVV10": 1.55, "HSE06-D3(BJ)": 2.59}, "dipole_e_Å": 0.68, "other_bonds_since_the_reactants": "Sn112–O140 formed"}, {"state": "the saddle", "is": "a saddle", "energy_eV": -1.54, "lengths_Å": {"O140–H139": 1.3, "C133–H139": 1.33}, "angles_deg": {"C133–H139–O140": 149}, "imaginary_wavenumber_per_cm": 1016, "stiff_vibrations_per_cm": [1384, 1488, 1551, 3004, 3121, 3811], "bonded_neighbours_Å": {"C133": "H138 1.09, H137 1.10, H139 1.33, N132 1.38", "H139": "C133 1.33", "O140": "H141 0.96, Sn112 2.25"}, "bader_charges_e": {"C133": 0.28, "H139": 0.4, "O140": -1.16}, "moments_muB": {"cell": 1.0, "N132": 0.42, "C133": 0.22, "O140": 0.11}, "gap_eV": {"r²SCAN+rVV10": 1.55, "HSE06-D3(BJ)": 2.59}, "dipole_e_Å": 0.88, "other_bonds_since_the_reactants": "Sn112–O140 formed"}, {"state": "the path's end", "is": "a minimum", "energy_eV": -1.83, "lengths_Å": {"O140–H139": 0.99, "C133–H139": 1.98}, "stiff_vibrations_per_cm": [1479, 1621, 3085, 3187, 3199, 3821], "bonded_neighbours_Å": {"C133": "H138 1.08, H137 1.09, N132 1.37", "H139": "O140 0.99", "O140": "H141 0.96, H139 0.99, Sn112 2.55"}, "bader_charges_e": {"C133": 0.32, "H139": 0.58, "O140": -1.19}, "moments_muB": {"cell": 1.0, "C133": 0.47, "N132": 0.25}, "gap_eV": {"r²SCAN+rVV10": 1.85, "HSE06-D3(BJ)": 2.65}, "dipole_e_Å": 0.91, "other_bonds_since_the_reactants": "Sn112–O140 formed"}, {"state": "the surface after the step", "is": "a minimum", "stiff_vibrations_per_cm": [1481, 3129, 3246], "bonded_neighbours_Å": {"C133": "H138 1.08, H137 1.08, N132 1.38"}, "bader_charges_e": {"C133": 0.34}, "moments_muB": {"cell": 1.0, "C133": 0.56, "N132": 0.21}, "gap_eV": {"r²SCAN+rVV10": 1.43, "HSE06-D3(BJ)": 2.35}, "band_edges_from_the_vacuum_eV": {"r²SCAN+rVV10": {"highest_filled": -3.32, "lowest_empty": -1.89}, "HSE06-D3(BJ)": {"highest_filled": -3.83, "lowest_empty": -1.48}}, "dipole_e_Å": 0.62}, {"state": "the leaving gas", "is": "a molecule of H₂O", "lengths_Å": {"O140–H139": 0.96}, "stiff_vibrations_per_cm": [1642, 3809, 3911], "bonded_neighbours_Å": {"H139": "O140 0.96", "O140": "H139 0.96, H141 0.96"}, "bader_charges_e": {"H139": 0.57, "O140": -1.13}, "homo_lumo_gap_eV": {"r²SCAN+rVV10": 7.22, "HSE06-D3(BJ)": 7.97}}]}, "structures": {"about": "Positions in Å of the reacting groups and the atoms that hold them, with the vacuum along +z. The slab is periodic in its plane, so two bonded atoms may be printed a cell apart. The minima and saddles are r²SCAN+rVV10's.", "the path's start": "Sn112 1.45 11.31 15.82; N132 -0.65 10.66 15.52; C133 -0.97 9.27 15.39; H137 -0.53 8.89 14.45; H138 -2.04 9.08 15.37; H139 -0.49 8.73 16.21; O140 0.77 10.84 17.68; H141 1.45 10.87 18.36", "the saddle": "Sn112 1.63 11.31 15.81; N132 -0.37 10.66 16.10; C133 -0.58 9.86 17.21; H137 -0.08 8.89 17.15; H138 -1.61 9.80 17.55; H139 0.36 10.43 17.96; O140 1.48 11.08 18.04; H141 2.15 10.52 18.45", "the path's end": "Sn112 1.61 11.31 15.75; N132 -0.29 10.65 16.21; C133 -0.53 9.80 17.26; H137 0.15 8.97 17.40; H138 -1.57 9.64 17.54; H139 0.81 10.73 18.37; O140 1.69 11.18 18.30; H141 2.33 10.56 18.67"}, "notes_on_the_results": {"doubts": ["In the path's start the surface's own atoms have moments of 1.0 μB in all, where they had almost none. So an electron has already passed, or a bond has opened, and any value that counts from that state isn't from the unreacted gas.", "The radical takes a hydrogen bond from a surface OH neither at the path's start nor at its top saddle. "]}, "run_times": ["search for the lowest product with the learned potential PET-MAD and D3(BJ), 2 runs (141 to 149 atoms): 465 to 1,039 s each on 16 vCPUs (AMD EPYC, Intel Xeon).", "first guesses at the step's saddles with the learned potential PET-MAD and D3(BJ) (149 atoms): 558 s on 16 vCPUs (AMD EPYC).", "relaxations with a learned potential, and not DFT (139 atoms): 41 s on one shared H100.", "checks of the proposed structures with the learned potential PET-MAD and D3(BJ) (149 atoms): 77 s on 8 vCPUs (Intel Xeon).", "r²SCAN+rVV10 relaxation in our DFT code, with the learned potential PET-MAD choosing the steps, 11 runs (112 to 139 atoms): 32 to 1,867 s each on 16 vCPUs (AMD EPYC, AMD EPYC 9755, Intel Xeon).", "r²SCAN+rVV10 single point in our DFT code, with a search for lower electronic states, 14 runs (112 to 141 atoms): 43 to 780 s each on 16 vCPUs (AMD EPYC, Intel Xeon, Intel Xeon 6975P-C).", "r²SCAN+rVV10 relaxation of a molecule in our DFT code, with the learned potential PET-MAD choosing the steps (37 atoms): 37 s on 16 vCPUs (AMD EPYC).", "r²SCAN+rVV10 single point of a molecule in our DFT code, with a search for lower electronic states (37 atoms): 30 s on 16 vCPUs (AMD EPYC).", "r²SCAN+rVV10 relaxation of a molecule in our DFT code, with the learned potential PET-MAD choosing the steps, 2 runs (2 to 3 atoms): 30 to 51 s each on 8 vCPUs (AMD EPYC, Intel Xeon).", "r²SCAN+rVV10 single point of a molecule in our DFT code, with a search for lower electronic states, 2 runs (2 to 3 atoms): 20 s each on 8 vCPUs (AMD EPYC).", "r²SCAN+rVV10 search for saddles and their ends in our DFT code, with the learned potential PET-MAD choosing the steps (141 atoms): 2,417 s on 16 vCPUs (AMD EPYC).", "rev-vdW-DF2 single point in our DFT code, with a search for lower electronic states, 2 runs (138 to 139 atoms): 67 to 208 s each on 16 vCPUs (Intel Xeon).", "RPBE single point in our DFT code, with a search for lower electronic states, 2 runs (138 to 139 atoms): 34 to 66 s each on 16 vCPUs (AMD EPYC).", "HSE06-D3(BJ) single point in our DFT code, with a search for lower electronic states (138 atoms): 16 s on one H100.", "ωB97M-V single point in our DFT code, with a search for lower electronic states (138 atoms): 32 s on one H100.", "rev-vdW-DF2 single point of a molecule in our DFT code, with a search for lower electronic states, 2 runs (2 to 3 atoms): 20 to 27 s each on 8 vCPUs (AMD EPYC, Intel Xeon).", "RPBE single point of a molecule in our DFT code, with a search for lower electronic states, 2 runs (2 to 3 atoms): 9 to 14 s each on 8 vCPUs (AMD EPYC, Intel Xeon).", "HSE06-D3(BJ) single point of a molecule in our DFT code, with a search for lower electronic states, 2 runs (2 to 3 atoms): 11 to 36 s each on 8 vCPUs (AMD EPYC, Intel Xeon).", "ωB97M-V single point of a molecule in our DFT code, with a search for lower electronic states, 2 runs (2 to 3 atoms): 33 to 250 s each on 8 vCPUs (AMD EPYC, Intel Xeon).", "HSE06-D3(BJ) single point in our DFT code, with a search for lower electronic states (139 atoms): 224 s on 16 vCPUs (AMD EPYC).", "ωB97M-V single point in our DFT code, with a search for lower electronic states (139 atoms): 1,067 s on 16 vCPUs (Intel Xeon).", "rev-vdW-DF2 single points on 4 structures in our DFT code, with a search for lower electronic states (141 atoms): 814 s on 16 vCPUs (AMD EPYC).", "RPBE single points on 4 structures in our DFT code, with a search for lower electronic states (141 atoms): 749 s on 16 vCPUs (Intel Xeon).", "HSE06-D3(BJ) single points on 4 structures in our DFT code, with a search for lower electronic states (141 atoms): 60 s on one H100.", "ωB97M-V single points on 4 structures in our DFT code, with a search for lower electronic states (141 atoms): 155 s on one H100.", "r²SCAN+rVV10 force constants by finite differences in our DFT code, 5 runs (138 to 141 atoms): 280 to 1,766 s each on 16 vCPUs (AMD EPYC, Intel Xeon).", "r²SCAN+rVV10 force constants by finite differences in our DFT code, 2 runs (2 to 3 atoms): 64 to 90 s each on 8 vCPUs (AMD EPYC, Intel Xeon)."]}